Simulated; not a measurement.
{"material": "amorphous Ti₀.₈Sc₀.₂O₁.₆₃N₀.₁₈ on Si₃Ge", "family": "amorphous insulators on silicon, germanium and other cubic channels", "design": {"channel": "Si3Ge", "host": "Ti", "guest": "Sc", "share": 0.2, "nitrogen": 0.1}, "what": "one periodic stack of amorphous Ti₀.₈Sc₀.₂O₁.₆₃N₀.₁₈ and Si₃Ge(001), with two interfaces", "formula": "Sc9Ti35Ge24N9O86Si64", "method": "A stack is periodic, with two abrupt interfaces on Si₃Ge(001), and has no native oxide, interlayer, hydrogen or fixed charge. The insulator has just enough extra anions to take the electrons of the faces' cut bonds. The channel is an unstrained, ordered cell of eight atoms, and not a random alloy. The insulator was melted and quenched between the faces by the learned potential PET-MAD, with every mass set to 25 u, under restraints that keep the channel whole, its back bonds free of anions, the anions apart and the film unpolarised. Then r²SCAN relaxed it for up to about eight steps at one k-point, with the channel's inner planes held, and lined up the two sides by the potentials at their atoms. The insulator's edges are medians over 6 cells of the glass alone, which PET-MAD quenched and r²SCAN relaxed. They are from PBE0 with 1/ε∞ of exact exchange, in one snapshot of PET-MAD's zero-point and 300 K vibrations. The channel's edges are HSE06's at r²SCAN's lattice, with the valence edge raised as spin–orbit coupling raises r²SCAN's. The code is our DFT code, but for the channel's lattice and spin–orbit shift and the glass's ε∞, which are VASP's.", "check_against_measurements": {"summary": "This method failed its check, against internal photoemission from one group on 12 channels and photoemission from seven groups on silicon. Between channels, a change in the insulator's conduction edge over the channel's valence edge was 0.68 eV off (root mean square), where 0.5 was allowed and predicting no change gives 0.70. A change of insulator was 0.69 eV off for electrons, against 0.64, and 0.87 for holes, against 0.92. Without silica, both were about twice as far off as predicting no change. Against internal photoemission, the conduction edges of insulators other than silica lay 0.5 eV too low on silicon, on average, and 0.5 eV too high on germanium. Barriers for holes were 0.7 eV too high on average, and Al₂O₃'s and HfO₂'s on silicon 0.9 to 2.3 eV too high. Nine of the alloy channels weren't compared, SiGe among them. The channel's gap, which the barrier for electrons subtracts, is unchecked, as are the density, the permittivity and the bonds.", "properties": {}}, "caveats": ["The potential feels no long-range field, and it sets where the ions near the interface end up, and so the interface's dipole. Melting eight pairs again in r²SCAN moved their mean barriers by up to 0.7 eV, and the standard errors leave that out.", "A stack has a gap if r²SCAN gives it over 0.3 eV at its one k-point. The others are averaged in, and the mean is unsound if they are the majority.", "By our own rule, a cell is partly crystallised if its cations' strongest Bragg peak is over half a perfect crystal's. Glassy ones have 0.15 to 0.4 of it, and some lie between.", "The hybrid's gaps of these glasses can miss those of real films by about 2 eV either way. Silica's is 9.9 eV against a measured 8.9 (Afanas'ev and Stesmans, 2000)."], "against_photoemission": "This very pair wasn't compared. In the check's TiO₂ on Si, the barrier for holes is 1.13 eV above one group's measured value. Nitrogen moves the valence edge, and this design may miss by another amount.", "this_stack": {"electron_barrier_ev": 0.68, "hole_barrier_ev": 2.468, "r2scan_gap_at_one_k_point_ev": 0.332}, "mean_of_all_stacks": {"electron_barrier_ev": null, "hole_barrier_ev": null, "percent_with_a_gap": 30.0}, "partly_crystallised": false, "strongest_bragg_peak_of_the_cations": 0.233, "mean_atom_of_the_channel_faces": {"bonds_to_insulator_anions": 1.875, "bonds_to_insulator_cations": 0.062, "bonds_along_the_face": 0.0, "share_with_under_four_bonds": 0.125}, "largest_force_left_ev_angstrom": 0.501, "quench_ps": 14.1, "structure_from_learned_potential": {"lattice_angstrom": [[10.99, 0.0, 0.0], [0.0, 10.99, 0.0], [0.0, 0.0, 31.219]], "sites_fractional": [["Si", 0.023, 0.0046, 0.4431], ["Si", 0.2144, 0.2229, 0.4491], ["Si", 0.0155, 0.5233, 0.4415], ["Si", 0.2177, 0.7322, 0.445], ["Si", 0.5184, 0.0242, 0.4416], ["Si", 0.7199, 0.2289, 0.4465], ["Si", 0.5143, 0.5166, 0.446], ["Si", 0.7181, 0.7219, 0.4459], ["Ge", 0.1192, 0.3694, 0.4007], ["Si", 0.3708, 0.1323, 0.401], ["Ge", 0.1251, 0.8712, 0.3954], ["Si", 0.3744, 0.63, 0.4023], ["Ge", 0.6171, 0.3718, 0.4], ["Si", 0.874, 0.1239, 0.4033], ["Ge", 0.6214, 0.872, 0.3996], ["Si", 0.872, 0.6314, 0.3996], ["Si", 0.9947, 0.2466, 0.3547], ["Ge", 0.2544, 0.0024, 0.3532], ["Si", 0.9949, 0.7492, 0.3524], ["Ge", 0.2523, 0.4992, 0.3554], ["Si", 0.4945, 0.25, 0.3536], ["Ge", 0.7528, 0.9986, 0.3548], ["Si", 0.4955, 0.7494, 0.3541], ["Ge", 0.75, 0.4989, 0.3546], ["Si", 0.1236, 0.1264, 0.308], ["Si", 0.3764, 0.3736, 0.308], ["Si", 0.1236, 0.6264, 0.308], ["Si", 0.3764, 0.8736, 0.308], ["Si", 0.6236, 0.1264, 0.308], ["Si", 0.8764, 0.3736, 0.308], ["Si", 0.6236, 0.6264, 0.308], ["Si", 0.8764, 0.8736, 0.308], ["Si", 0.9986, 0.0014, 0.265], ["Si", 0.2514, 0.2486, 0.265], ["Si", 0.9986, 0.5014, 0.265], ["Si", 0.2514, 0.7486, 0.265], ["Si", 0.4986, 0.0014, 0.265], ["Si", 0.7514, 0.2486, 0.265], ["Si", 0.4986, 0.5014, 0.265], ["Si", 0.7514, 0.7486, 0.265], ["Ge", 0.1236, 0.3736, 0.221], ["Si", 0.3764, 0.1264, 0.221], ["Ge", 0.1236, 0.8736, 0.221], ["Si", 0.3764, 0.6264, 0.221], ["Ge", 0.6236, 0.3736, 0.221], ["Si", 0.8764, 0.1264, 0.221], ["Ge", 0.6236, 0.8736, 0.221], ["Si", 0.8764, 0.6264, 0.221], ["Si", 0.9986, 0.2486, 0.176], ["Ge", 0.2514, 0.0014, 0.176], ["Si", 0.9986, 0.7486, 0.176], ["Ge", 0.2514, 0.5014, 0.176], ["Si", 0.4986, 0.2486, 0.176], ["Ge", 0.7514, 0.0014, 0.176], ["Si", 0.4986, 0.7486, 0.176], ["Ge", 0.7514, 0.5014, 0.176], ["Si", 0.1236, 0.1264, 0.132], ["Si", 0.3764, 0.3736, 0.132], ["Si", 0.1236, 0.6264, 0.132], ["Si", 0.3764, 0.8736, 0.132], ["Si", 0.6236, 0.1264, 0.132], ["Si", 0.8764, 0.3736, 0.132], ["Si", 0.6236, 0.6264, 0.132], ["Si", 0.8764, 0.8736, 0.132], ["Si", 0.0021, 0.0006, 0.0889], ["Si", 0.2454, 0.2546, 0.0899], ["Si", 0.999, 0.5045, 0.0884], ["Si", 0.248, 0.751, 0.089], ["Si", 0.4972, 0.0065, 0.0897], ["Si", 0.7458, 0.2525, 0.0892], ["Si", 0.5026, 0.4996, 0.0879], ["Si", 0.7529, 0.7454, 0.0892], ["Ge", 0.1251, 0.3812, 0.0439], ["Si", 0.3753, 0.1386, 0.0484], ["Ge", 0.1203, 0.8714, 0.0434], ["Si", 0.3785, 0.631, 0.047], ["Ge", 0.6274, 0.3752, 0.0415], ["Si", 0.8822, 0.1383, 0.0487], ["Ge", 0.6208, 0.872, 0.0481], ["Si", 0.8747, 0.625, 0.044], ["Si", 0.9822, 0.2727, 0.0017], ["Ge", 0.2688, 0.9948, 0.004], ["Si", 0.9754, 0.7666, 0.999], ["Ge", 0.2704, 0.4988, 0.9984], ["Si", 0.4755, 0.2713, 0.9997], ["Ge", 0.7848, 0.9749, 0.0122], ["Si", 0.4797, 0.7723, 0.0034], ["Ge", 0.765, 0.4917, 0.9908], ["O", 0.2054, 0.8068, 0.5704], ["Ti", 0.7221, 0.7833, 0.8138], ["O", 0.8257, 0.9117, 0.6394], ["O", 0.3602, 0.9925, 0.7922], ["O", 0.276, 0.7923, 0.9206], ["O", 0.4557, 0.7469, 0.8632], ["Ti", 0.0551, 0.8432, 0.5309], ["O", 0.7347, 0.1577, 0.668], ["Ti", 0.4429, 0.1216, 0.5797], ["O", 0.8252, 0.3364, 0.588], ["O", 0.5253, 0.2889, 0.6963], ["Ti", 0.1516, 0.6225, 0.5803], ["O", 0.7418, 0.3186, 0.7393], ["Ti", 0.6525, 0.6708, 0.526], ["O", 0.5165, 0.7627, 0.6889], ["O", 0.5081, 0.9696, 0.9], ["O", 0.9784, 0.084, 0.887], ["Ti", 0.2049, 0.9616, 0.5974], ["Ti", 0.8574, 0.3918, 0.5238], ["Ti", 0.5243, 0.6642, 0.7318], ["O", 0.9263, 0.8324, 0.5715], ["Ti", 0.9431, 0.9861, 0.6007], ["Ti", 0.0072, 0.3187, 0.6005], ["O", 0.2857, 0.8733, 0.6449], ["O", 0.8689, 0.6149, 0.6562], ["O", 0.8748, 0.2316, 0.7984], ["O", 0.2352, 0.8031, 0.4904], ["O", 0.5643, 0.9159, 0.8084], ["O", 0.3922, 0.8879, 0.9929], ["O", 0.9951, 0.2837, 0.5402], ["O", 0.2767, 0.2661, 0.9183], ["Ti", 0.558, 0.1519, 0.6653], ["O", 0.3959, 0.3913, 0.9833], ["N", 0.0686, 0.0075, 0.5582], ["O", 0.4521, 0.0532, 0.7151], ["O", 0.0086, 0.4198, 0.8121], ["O", 0.0484, 0.3052, 0.889], ["O", 0.8213, 0.8369, 0.7191], ["O", 0.0186, 0.8076, 0.8799], ["Ti", 0.7639, 0.1943, 0.609], ["Ti", 0.5094, 0.0604, 0.7703], ["Ti", 0.1511, 0.1702, 0.5405], ["Ti", 0.1598, 0.4737, 0.8183], ["O", 0.6206, 0.1229, 0.4596], ["O", 0.6482, 0.5394, 0.7122], ["O", 0.1745, 0.1624, 0.7922], ["O", 0.8805, 0.3696, 0.9877], ["Sc", 0.441, 0.9192, 0.6722], ["N", 0.8776, 0.875, 0.9855], ["O", 0.5014, 0.7268, 0.5347], ["Sc", 0.6767, 0.9088, 0.5945], ["Ti", 0.6326, 0.0589, 0.8577], ["O", 0.0306, 0.4929, 0.6024], ["N", 0.6271, 0.6058, 0.4658], ["Ti", 0.2534, 0.2346, 0.7515], ["O", 0.4179, 0.2232, 0.776], ["N", 0.2452, 0.5472, 0.9438], ["O", 0.6596, 0.7188, 0.7629], ["O", 0.5187, 0.9718, 0.5691], ["Ti", 0.2007, 0.0117, 0.8199], ["O", 0.692, 0.6621, 0.8502], ["O", 0.775, 0.4042, 0.8704], ["O", 0.7482, 0.7785, 0.4944], ["Ti", 0.7727, 0.1656, 0.7579], ["O", 0.7351, 0.1478, 0.8837], ["O", 0.1624, 0.4996, 0.6909], ["Ti", 0.6677, 0.4906, 0.844], ["Ti", 0.4076, 0.8279, 0.8135], ["O", 0.1564, 0.2418, 0.5938], ["O", 0.5688, 0.4091, 0.7954], ["O", 0.9883, 0.9113, 0.4823], ["O", 0.987, 0.3453, 0.6633], ["Ti", 0.8817, 0.4104, 0.7711], ["O", 0.8866, 0.7712, 0.7959], ["O", 0.52, 0.4309, 0.8736], ["Sc", 0.388, 0.8675, 0.5271], ["N", 0.293, 0.0582, 0.5583], ["O", 0.5036, 0.1863, 0.9597], ["O", 0.5941, 0.2027, 0.6087], ["O", 0.409, 0.0959, 0.6369], ["O", 0.4415, 0.455, 0.4863], ["O", 0.9328, 0.5147, 0.7271], ["O", 0.1031, 0.6828, 0.6385], ["Ti", 0.4392, 0.8174, 0.9134], ["O", 0.9507, 0.4658, 0.4835], ["O", 0.4162, 0.7125, 0.7748], ["O", 0.761, 0.2942, 0.4917], ["Ti", 0.9398, 0.9415, 0.8611], ["Ti", 0.2568, 0.5595, 0.7314], ["Sc", 0.8027, 0.6464, 0.7176], ["Ti", 0.767, 0.9737, 0.6899], ["O", 0.7835, 0.5384, 0.5444], ["O", 0.1649, 0.6078, 0.7814], ["O", 0.4244, 0.2849, 0.5594], ["O", 0.6092, 0.9697, 0.6544], ["O", 0.0519, 0.1924, 0.9672], ["O", 0.9408, 0.1565, 0.6253], ["N", 0.0748, 0.9742, 0.6468], ["Ti", 0.1228, 0.1809, 0.9119], ["Ti", 0.1573, 0.8004, 0.6743], ["O", 0.7843, 0.0563, 0.5766], ["O", 0.226, 0.3934, 0.7644], ["O", 0.4271, 0.5103, 0.73], ["O", 0.4519, 0.9597, 0.4807], ["O", 0.6435, 0.143, 0.8022], ["Ti", 0.5737, 0.4047, 0.7335], ["Ti", 0.9526, 0.9062, 0.7543], ["O", 0.2252, 0.0712, 0.8721], ["O", 0.3043, 0.3949, 0.8441], ["O", 0.1175, 0.109, 0.4647], ["O", 0.6676, 0.0339, 0.7372], ["Sc", 0.8865, 0.2556, 0.864], ["Sc", 0.8689, 0.6528, 0.5892], ["Ti", 0.453, 0.3201, 0.829], ["O", 0.7053, 0.7328, 0.5827], ["O", 0.1391, 0.5981, 0.8624], ["Sc", 0.3529, 0.4235, 0.9094], ["O", 0.1665, 0.1742, 0.7044], ["O", 0.2627, 0.517, 0.5602], ["O", 0.4828, 0.1829, 0.8606], ["Sc", 0.3893, 0.116, 0.9142], ["O", 0.2509, 0.0505, 0.9528], ["O", 0.5212, 0.7267, 0.9563], ["Ti", 0.3427, 0.391, 0.5277], ["Ti", 0.1586, 0.6758, 0.9174], ["O", 0.2404, 0.8361, 0.8282], ["O", 0.7658, 0.9276, 0.8501], ["O", 0.0362, 0.6624, 0.5434], ["Ti", 0.0077, 0.5071, 0.6673], ["O", 0.2636, 0.7122, 0.7073], ["Sc", 0.0828, 0.7462, 0.8213], ["O", 0.7803, 0.5098, 0.7933], ["N", 0.0323, 0.9519, 0.8089], ["N", 0.2396, 0.2761, 0.4998], ["Ti", 0.0299, 0.1176, 0.6785], ["N", 0.9086, 0.0625, 0.7226], ["O", 0.0482, 0.6961, 0.962], ["O", 0.0741, 0.837, 0.7273], ["O", 0.121, 0.6211, 0.456]]}, "structure_after_r2scan": {"lattice_angstrom": [[10.99, 0.0, 0.0], [0.0, 10.99, 0.0], [0.0, 0.0, 31.219]], "sites_fractional": [["Si", 0.0254, 0.0033, 0.4393], ["Si", 0.2209, 0.2195, 0.4443], ["Si", 0.0204, 0.5213, 0.4372], ["Si", 0.2209, 0.7333, 0.4406], ["Si", 0.5199, 0.0222, 0.4377], ["Si", 0.7228, 0.2261, 0.4425], ["Si", 0.5179, 0.5163, 0.4431], ["Si", 0.723, 0.7205, 0.4418], ["Ge", 0.1225, 0.367, 0.3981], ["Si", 0.3747, 0.1311, 0.3983], ["Ge", 0.1265, 0.8713, 0.3921], ["Si", 0.3779, 0.6303, 0.401], ["Ge", 0.6185, 0.3708, 0.3982], ["Si", 0.8759, 0.1222, 0.4017], ["Ge", 0.6231, 0.8703, 0.3976], ["Si", 0.8748, 0.6299, 0.3976], ["Si", 0.995, 0.2455, 0.3533], ["Ge", 0.256, 0.0036, 0.3512], ["Si", 0.9953, 0.7484, 0.3506], ["Ge", 0.2543, 0.5005, 0.3541], ["Si", 0.496, 0.2503, 0.3517], ["Ge", 0.7535, 0.999, 0.3532], ["Si", 0.4964, 0.7489, 0.3526], ["Ge", 0.7506, 0.4992, 0.3532], ["Si", 0.1236, 0.1264, 0.308], ["Si", 0.3764, 0.3736, 0.308], ["Si", 0.1236, 0.6264, 0.308], ["Si", 0.3764, 0.8736, 0.308], ["Si", 0.6236, 0.1264, 0.308], ["Si", 0.8764, 0.3736, 0.308], ["Si", 0.6236, 0.6264, 0.308], ["Si", 0.8764, 0.8736, 0.308], ["Si", 0.9986, 0.0014, 0.265], ["Si", 0.2514, 0.2486, 0.265], ["Si", 0.9986, 0.5014, 0.265], ["Si", 0.2514, 0.7486, 0.265], ["Si", 0.4986, 0.0014, 0.265], ["Si", 0.7514, 0.2486, 0.265], ["Si", 0.4986, 0.5014, 0.265], ["Si", 0.7514, 0.7486, 0.265], ["Ge", 0.1236, 0.3736, 0.221], ["Si", 0.3764, 0.1264, 0.221], ["Ge", 0.1236, 0.8736, 0.221], ["Si", 0.3764, 0.6264, 0.221], ["Ge", 0.6236, 0.3736, 0.221], ["Si", 0.8764, 0.1264, 0.221], ["Ge", 0.6236, 0.8736, 0.221], ["Si", 0.8764, 0.6264, 0.221], ["Si", 0.9986, 0.2486, 0.176], ["Ge", 0.2514, 0.0014, 0.176], ["Si", 0.9986, 0.7486, 0.176], ["Ge", 0.2514, 0.5014, 0.176], ["Si", 0.4986, 0.2486, 0.176], ["Ge", 0.7514, 0.0014, 0.176], ["Si", 0.4986, 0.7486, 0.176], ["Ge", 0.7514, 0.5014, 0.176], ["Si", 0.1236, 0.1264, 0.132], ["Si", 0.3764, 0.3736, 0.132], ["Si", 0.1236, 0.6264, 0.132], ["Si", 0.3764, 0.8736, 0.132], ["Si", 0.6236, 0.1264, 0.132], ["Si", 0.8764, 0.3736, 0.132], ["Si", 0.6236, 0.6264, 0.132], ["Si", 0.8764, 0.8736, 0.132], ["Si", 0.0038, 0.9982, 0.0879], ["Si", 0.2486, 0.2506, 0.0888], ["Si", 0.004, 0.4996, 0.0879], ["Si", 0.2484, 0.7495, 0.0878], ["Si", 0.5015, 0.0019, 0.0882], ["Si", 0.7518, 0.2461, 0.0886], ["Si", 0.5011, 0.4994, 0.0877], ["Si", 0.7507, 0.7482, 0.0888], ["Ge", 0.1294, 0.3763, 0.0417], ["Si", 0.3748, 0.1303, 0.0459], ["Ge", 0.1195, 0.8681, 0.0404], ["Si", 0.3771, 0.6272, 0.0449], ["Ge", 0.6146, 0.3606, 0.0418], ["Si", 0.8819, 0.1285, 0.0456], ["Ge", 0.6265, 0.874, 0.0435], ["Si", 0.8879, 0.6381, 0.0447], ["Si", 0.9864, 0.2646, 0.0011], ["Ge", 0.2716, 0.9861, 0.0005], ["Si", 0.9783, 0.7697, 0.9925], ["Ge", 0.2728, 0.4934, 0.9952], ["Si", 0.4693, 0.2583, 0.9952], ["Ge", 0.7881, 0.9722, 0.0029], ["Si", 0.482, 0.7668, 0.0022], ["Ge", 0.7886, 0.4673, 0.0154], ["O", 0.2232, 0.7996, 0.566], ["Ti", 0.7325, 0.7519, 0.8142], ["O", 0.8365, 0.9066, 0.6352], ["O", 0.3972, 0.9784, 0.8017], ["O", 0.2655, 0.7812, 0.9164], ["O", 0.4448, 0.7122, 0.8653], ["Ti", 0.0707, 0.8373, 0.5246], ["O", 0.7628, 0.145, 0.6573], ["Ti", 0.454, 0.1178, 0.5779], ["O", 0.841, 0.3333, 0.5808], ["O", 0.5421, 0.2873, 0.6876], ["Ti", 0.1648, 0.6201, 0.5763], ["O", 0.7504, 0.3, 0.7356], ["Ti", 0.6633, 0.6677, 0.5219], ["O", 0.5279, 0.7579, 0.6891], ["O", 0.4988, 0.9449, 0.8941], ["O", 0.9826, 0.0604, 0.8876], ["Ti", 0.2151, 0.9528, 0.5934], ["Ti", 0.8641, 0.3897, 0.5193], ["Ti", 0.5341, 0.6501, 0.7294], ["O", 0.9427, 0.8238, 0.5671], ["Ti", 0.9564, 0.9767, 0.5945], ["Ti", 0.0211, 0.3185, 0.5957], ["O", 0.2957, 0.8712, 0.6421], ["O", 0.8817, 0.6096, 0.6555], ["O", 0.8712, 0.2155, 0.7974], ["O", 0.2341, 0.8034, 0.4866], ["O", 0.5906, 0.8555, 0.8154], ["O", 0.3925, 0.8773, 0.9856], ["O", 0.0061, 0.2713, 0.5341], ["O", 0.2787, 0.2513, 0.9119], ["Ti", 0.5873, 0.1492, 0.6597], ["O", 0.3955, 0.3813, 0.9783], ["N", 0.0825, 0.0004, 0.5521], ["O", 0.4042, 0.021, 0.7189], ["O", 0.0237, 0.3965, 0.8046], ["O", 0.048, 0.2801, 0.8819], ["O", 0.8123, 0.8292, 0.7165], ["O", 0.0285, 0.7763, 0.8742], ["Ti", 0.7826, 0.1859, 0.5999], ["Ti", 0.4959, 0.0646, 0.7636], ["Ti", 0.1525, 0.1726, 0.5352], ["Ti", 0.171, 0.4555, 0.8132], ["O", 0.6233, 0.1203, 0.4551], ["O", 0.6614, 0.5247, 0.7097], ["O", 0.1976, 0.1281, 0.7807], ["O", 0.8844, 0.368, 0.9859], ["Sc", 0.4489, 0.9139, 0.6706], ["N", 0.8795, 0.8717, 0.9748], ["O", 0.5136, 0.7274, 0.531], ["Sc", 0.6861, 0.9045, 0.5888], ["Ti", 0.6324, 0.0175, 0.8528], ["O", 0.0377, 0.4912, 0.5988], ["N", 0.6331, 0.6047, 0.4612], ["Ti", 0.2621, 0.2176, 0.7413], ["O", 0.4318, 0.2204, 0.7671], ["N", 0.2443, 0.5335, 0.9394], ["O", 0.6715, 0.6927, 0.7621], ["O", 0.5324, 0.9722, 0.5627], ["Ti", 0.2131, 0.9905, 0.8163], ["O", 0.7005, 0.633, 0.8517], ["O", 0.7777, 0.3732, 0.8682], ["O", 0.7552, 0.7764, 0.4901], ["Ti", 0.7754, 0.1455, 0.7548], ["O", 0.7329, 0.1081, 0.8794], ["O", 0.1693, 0.4905, 0.6843], ["Ti", 0.6766, 0.4667, 0.8417], ["Ti", 0.4239, 0.8013, 0.8156], ["O", 0.1733, 0.2519, 0.586], ["O", 0.5803, 0.3898, 0.7929], ["O", 0.9943, 0.9076, 0.4782], ["O", 0.987, 0.3356, 0.6565], ["Ti", 0.8877, 0.3876, 0.7693], ["O", 0.9006, 0.7375, 0.7849], ["O", 0.5237, 0.4133, 0.8704], ["Sc", 0.3974, 0.8667, 0.5248], ["N", 0.3065, 0.049, 0.5579], ["O", 0.5032, 0.179, 0.9541], ["O", 0.6149, 0.1953, 0.6015], ["O", 0.4347, 0.0949, 0.6367], ["O", 0.4461, 0.4515, 0.4833], ["O", 0.938, 0.4898, 0.7241], ["O", 0.1142, 0.6861, 0.6333], ["Ti", 0.4308, 0.7967, 0.9139], ["O", 0.9613, 0.4606, 0.4797], ["O", 0.4289, 0.6961, 0.7729], ["O", 0.7652, 0.294, 0.4872], ["Ti", 0.9536, 0.9184, 0.8602], ["Ti", 0.2659, 0.544, 0.7258], ["Sc", 0.8165, 0.634, 0.7225], ["Ti", 0.7684, 0.9597, 0.684], ["O", 0.7953, 0.5371, 0.5396], ["O", 0.1758, 0.5892, 0.7751], ["O", 0.4359, 0.2778, 0.5556], ["O", 0.6179, 0.9578, 0.6488], ["O", 0.0506, 0.193, 0.963], ["O", 0.9614, 0.1498, 0.6158], ["N", 0.0809, 0.9693, 0.6424], ["Ti", 0.1247, 0.1647, 0.9094], ["Ti", 0.1688, 0.7937, 0.6716], ["O", 0.8009, 0.0444, 0.569], ["O", 0.236, 0.3731, 0.757], ["O", 0.4375, 0.4973, 0.7249], ["O", 0.4498, 0.9565, 0.4759], ["O", 0.6541, 0.087, 0.7962], ["Ti", 0.5851, 0.3912, 0.7296], ["Ti", 0.9535, 0.8892, 0.7518], ["O", 0.2263, 0.0552, 0.8671], ["O", 0.3099, 0.3778, 0.8391], ["O", 0.1231, 0.1072, 0.4591], ["O", 0.6409, 0.0677, 0.7195], ["Sc", 0.8829, 0.2215, 0.8635], ["Sc", 0.8811, 0.6485, 0.5872], ["Ti", 0.4617, 0.3081, 0.8273], ["O", 0.7201, 0.7293, 0.5784], ["O", 0.1483, 0.5775, 0.8561], ["Sc", 0.3527, 0.4105, 0.9068], ["O", 0.1632, 0.1726, 0.6952], ["O", 0.2723, 0.5113, 0.5557], ["O", 0.4893, 0.1645, 0.8539], ["Sc", 0.3924, 0.1016, 0.9099], ["O", 0.251, 0.0409, 0.9484], ["O", 0.5206, 0.7113, 0.9555], ["Ti", 0.3512, 0.3836, 0.5249], ["Ti", 0.1537, 0.6603, 0.9128], ["O", 0.2488, 0.8191, 0.8193], ["O", 0.79, 0.8966, 0.8456], ["O", 0.0531, 0.6561, 0.5382], ["Ti", 0.0092, 0.4957, 0.6655], ["O", 0.2732, 0.6985, 0.7028], ["Sc", 0.0913, 0.7242, 0.8146], ["O", 0.7902, 0.4921, 0.7915], ["N", 0.0377, 0.9326, 0.8061], ["N", 0.2492, 0.2698, 0.4953], ["Ti", 0.0271, 0.1073, 0.6728], ["N", 0.9014, 0.0486, 0.7207], ["O", 0.0459, 0.6853, 0.9576], ["O", 0.0724, 0.8263, 0.7219], ["O", 0.1252, 0.6208, 0.4497]]}, "definitions": "The barrier for holes is the channel's valence edge less the insulator's, and that for electrons is the insulator's conduction edge less the channel's. By our own rule, the glass's valence edge passes over one filled level for every 20 anions, which in oxides usually puts it 0.2 to 0.7 eV under the highest, and with nitrogen can put it further. Its conduction edge passes over up to as many empty levels that are spread over fewer than ten atoms.", "notes_on_the_results": {"why_null": "Most of this design's stacks have no gap, so charge can cross their interfaces and pin the line-up. The mean barriers are left null, as are those of each stack with no gap."}, "run_times": ["r²SCAN and HSE06 on the channel's crystal in our DFT code (8 atoms): 120 s on 16 vCPUs (Intel Xeon).", "melt, quench and vibrations of the glass with PET-MAD, 6 runs (112 atoms): 1,209 to 1,561 s each on 4 vCPUs (Intel Xeon).", "r²SCAN relaxation of the glass in our DFT code, 6 runs (112 atoms): 250 to 831 s each on 16 vCPUs (AMD EPYC, Intel Xeon).", "levels of the glass in our DFT code, once with HSE06 and twice with dielectric-dependent PBE0, 6 runs (112 atoms): 545 to 1,407 s each on 16 vCPUs (AMD EPYC, Intel Xeon).", "melt and quench of the insulator on the channel with PET-MAD, 10 runs (227 atoms): 478 to 1,334 s each on 16 vCPUs (AMD EPYC, Intel Xeon).", "r²SCAN relaxation of the stack in our DFT code, 10 runs (227 atoms): 184 to 626 s each on 16 vCPUs (AMD EPYC, Intel Xeon)."]}